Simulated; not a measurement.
{"formula": "YRh2Sn", "space_group": "Fm-3m", "property": "optical response and colour of a metal", "method": {"name": "r²SCAN", "program": "dft", "known_error": "In our tests on 21 metals, its reflectance near 633 nm missed the measured one by 4 percentage points in the median, but by 19 to 28 in copper, TiN and AuAl₂, and in an earlier test by 38 in VN."}, "notes": ["The spectrum is that of independent particles, without local fields or spin–orbit coupling. The free electrons' damping isn't calculated, but taken as 0.1 eV. The transitions between bands are smeared by 0.1 eV, and their lifetimes, which would smooth peaks and dips, are left out.", "A reflectance is a flat surface's at normal incidence, and the colour is that of its mirror reflection in daylight. They and ε are means over polarisations. The film is free-standing and has that mean ε, and the sunlight is AM1.5G. The sphere is far smaller than the wavelength, and a value for a range is a mean over photon energy. The dip is the lowest clear local minimum from 390 to 750 nm, and its place is only rough.", "These are the figures of the magnetic order that is given, and can change much with that order. The plasma energy and colour can be far off if the moments are false.", "The lowest plasmon is taken as the first energy at which ε₁ rises through zero with an ε₂ under 2, or under 5 if that zero is sharp. The strongest peak of energy loss can lie far higher. Over 8 eV ε₁ often grazes zero, so the plasmon can be many eV wide, and another zero could have counted. Its energy hasn't been tested against measurement.", "The remaining notes are on the crystal's structure and ground state.", "The magnetic orders were compared without spin–orbit coupling, which is strong on Rh, and can change which is lowest."], "caution": "The crystal's structure or ground state is in some doubt; see the notes after the results.", "structure": {"cell": {"a": 6.613}, "sites": [["Y", "4a", 0, 0, 0], ["Rh", "8c", 0.25, 0.25, 0.25], ["Sn", "4b", 0.5, 0.5, 0.5]], "relaxed_in": "r²SCAN", "starting_structure": "a calculated one from the Materials Project"}, "values": {"unscreened_plasma_energy_of_free_electrons_eV": 4.34, "lowest_plasmon_eV": 13.64, "interband_onset_eV": null, "reflectance_percent": {"450 nm": 45, "550 nm": 39, "633 nm": 46, "650 nm": 48}, "permittivity_at_633_nm": {"ε1": 0.35, "ε2": 13}, "dip_in_reflectance": {"wavelength_nm": 530, "reflectance_percent": 39}, "interband_ε2": {"0.5 eV": 14, "0.75 eV": 11, "1 eV": 14, "1.25 eV": 21, "1.5 eV": 27, "2 eV": 12, "3 eV": 15, "5 eV": 10}, "colour_CIELAB": {"L*": 70, "a*": 6, "b*": -5, "C*": 7}, "sunlight_absorbed_by_an_opaque_piece_percent": 49, "daylight_through_a_10_nm_film_percent": 35, "absorption_of_a_small_sphere_in_water_um2_per_um3": {"400 to 700 nm": 14, "700 to 1350 nm": 5.5}, "mean_interband_ε2_from_800_to_2500_nm": 17}, "ground_state": {"method": "r²SCAN", "program": "dft", "energy_above_hull_meV_per_atom": 4, "magnetic_order": "ferromagnetic"}, "notes_on_the_results": {"notes": ["The mean ε₁ first rises through zero at 0.88 eV, but with an ε₂ of 14 that is too damped to count as a plasmon. The lowest zero that is sharp, or has little loss, is the plasmon at 13.64 eV.", "Up to 8 eV, the mean ε₂ of the transitions between bands has local peaks of 27 at 1.5 eV, 16 at 3.1 eV and 12 at 5.3 eV. It is already over 1 at 0.3 eV, the lowest energy that is looked at, so no onset is given. A clear window, in which it stays under 1 just above the plasmon, is looked for only where the plasmon lies under 5 eV.", "Between 0.5 and 5 eV, a small sphere of it in water absorbs with its most prominent peak at 3.60 eV, where its cross-section for each volume is 42 μm² per μm³ and ε is −0.73 + 8.3i. The sphere's plasmon needs ε₁ near −3.5 and a small ε₂.", "The remaining notes are on the crystal's structure and ground state.", "DFT often gives a metal weak moments that the real one lacks, so this one's may not be real."]}, "run_times": {"this_property": ["r²SCAN single point with independent-particle optics (4 atoms, 14×14×14 k-mesh, 68 bands, k·p interpolation between the k-points, spin-polarised): 54 s on 4 vCPUs (AMD EPYC)."]}}